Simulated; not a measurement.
{"formula": "NaYP2O7", "space_group": "P2_1", "property": "second-order optical susceptibility", "method": {"name": "r²SCAN perturbation theory to third order, for the electrons at low frequency with the ions held", "program": "The DFT code, with our own scripts for the figures over directions", "known_error": "In our tests on 17 crystals with gaps over 1.5 eV in r²SCAN, a main entry was typically 15% from the one measured with infrared light and at worst 3 times it, in NaNO₂, and small entries were far rougher."}, "notes": ["The response has local fields but no excitons, and keeps r²SCAN's own gap, which is about 6.2 eV on its k-mesh, though a mesh can miss the band edges.", "d is half of χ⁽²⁾, in Voigt's notation with x along a, y along b and z normal to both. Symmetry, and Kleinman's at low frequency, gives the entries that aren't listed, and all change sign in the inverted crystal.", "A powder's d is Kurtz and Perry's root mean square over orientations, which ignores phase matching. The largest d is a size, without its sign.", "Miller's ratio is the powder's d over the cube of the mean linear susceptibility.", "The remaining notes are on the crystal's structure and ground state.", "The gap in r²SCAN is typically 20 to 30% too narrow, by our tests."], "values": {"powder_d_pm_per_V": 0.5, "largest_d_with_pump_and_harmonic_polarised_alike_pm_per_V": 0.87, "light_polarised_for_that_d": "along b", "d_pm_per_V": {"d22": -0.87, "d23": 0.47, "d16": 0.45, "d14": 0.09}, "refractive_indices_for_light_polarised": {"at θ = 28° from z and φ = 0° from x": 1.578, "along b": 1.581, "at θ = 62° from z and φ = 180° from x": 1.598}, "miller_ratio_pm_per_V": 0.144}, "structure": {"cell": {"a": 7.081, "b": 5.326, "c": 8.679, "beta": 110.75}, "sites": [["Na", "2a", 0.1647, 0, 0.0526], ["Y", "2a", 0.2069, 0.5043, 0.7518], ["P", "2a", 0.1262, 0.5266, 0.3141], ["P", "2a", 0.4498, 0.478, 0.1887], ["O", "2a", 0.0233, 0.7451, 0.2018], ["O", "2a", 0.035, 0.2798, 0.2326], ["O", "2a", 0.1264, 0.5599, 0.4865], ["O", "2a", 0.2872, 0.5614, 0.0288], ["O", "2a", 0.3581, 0.1304, 0.7675], ["O", "2a", 0.3599, 0.5322, 0.3321], ["O", "2a", 0.4888, 0.1965, 0.1903]], "relaxed_in": "r²SCAN", "starting_structure": "a measured one from the Crystallography Open Database"}, "ground_state": {"method": "r²SCAN", "program": "dft", "energy_above_hull_meV_per_atom": 21, "magnetic_order": "none"}, "run_times": {"this_property": ["r²SCAN DFPT Raman tensors and χ⁽²⁾ with their ground state (22 atoms, 18 k-points, 36-point k-mesh for the density and further k-points of its own for the field's response): 97 s on 16 vCPUs (AMD EPYC)."]}}